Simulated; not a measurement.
{"formula": "CaNiO3", "space_group": "R-3c", "property": "magnetic ground state among collinear orders", "method": {"name": "r²SCAN+U (U = 2.4 eV on Ni)", "program": "dft", "known_error": "On oxides and halides with a U in our tests, it told rightly whether a magnet has a net moment or is an antiferromagnet in 158 of 184, missed measured ordered moments by 0.3 μB on average, and gave an order to 10 of 11 that really have none. Its competing phases and elements may have used any of our builds. Put on one zero, their energies agreed within 0.13 meV per atom in nine of ten, but about one magnetic run in fifty ended in another state."}, "notes": ["The moments are spins alone, and a site's is that within a sphere whose radius is about 0.4 of its atom's shortest bond.", "The polarisation is averaged over about 0.1 eV."], "caution": "Some of these results are doubtful; see the notes after them.", "values": {"magnetic_order": "ferrimagnetic", "kind_of_order_is_decided_in_this_method": true, "net_moment_μB_per_formula_unit": 0.0, "site_moments_μB": {"Ni": 0.85, "O": -0.28}, "spin_polarisation_at_fermi_level_percent": 100, "whole_band_gap_of_the_insulating_spin_eV": 1.84, "list_of_orders": [{"order": "parallel spins on Ni", "energy_meV_per_magnetic_atom": 0}, {"order": "spins opposed in 1/6 of the Ni–Ni pairs at 3.72 Å and 1/3 at 5.17 Å", "energy_meV_per_magnetic_atom": 48}, {"order": "spins opposed in 1/3 of the Ni–Ni pairs at 3.72 Å and 2/3 at 5.17 Å (0.7 μB on Ni)", "energy_meV_per_magnetic_atom": 71}, {"order": "spins opposed in 2/3 of the Ni–Ni pairs at 3.72 Å and 2/3 at 5.17 Å (0.3 μB on Ni)", "energy_meV_per_magnetic_atom": 108}]}, "structure": {"cell": {"a": 5.363, "c": 12.406}, "sites": [["Ca", "6a", 0, 0, 0.25], ["Ni", "6b", 0, 0, 0], ["O", "18e", 0.4284, 0, 0.25]], "relaxed_in": "r²SCAN+U (U = 2.4 eV on Ni)", "starting_structure": "a calculated one from the Alexandria database"}, "ground_state": {"method": "r²SCAN+U", "program": "dft", "energy_above_hull_meV_per_atom": 118}, "notes_on_the_results": {"notes": ["By their coarse meshes of k-points, the list's energies can be several meV off.", "Another structure of this formula, one from our own calculations in space group P6_322, lies 107 meV per atom below the crystal.", "The pairs that O bridges at over 140° are Ni–O–Ni at 3.72 Å (157°). The sites' moments are cancelled by an opposed spin that is spread over the other atoms and between them.", "This is the lowest state found from eight collinear starts. The list's distances and energies, per Ni, are from rougher runs with fewer k-points, on the structure relaxed from parallel spins. With the two compared states relaxed and with the full k-points, the best other state of short period whose large spins aren't parallel (spins opposed in 1/3 of the pairs at 3.72 Å and 2/3 at 5.17 Å) lies 58 meV per Ni higher. An order that turns over less often, as with two layers up and two down, or unevenly, as with one spin in four, lies closer to parallel spins, at +48 meV per Ni in the rougher runs, but isn't counted as the best other state. The list leaves out further states, from +109 up.", "The electrons with a U may settle in several states, and this is the lowest that a search found in this cell.", "It is a half-metal, with its gap in the spin of the negative moments.", "The crystal comes out as a metal with its U, which suits insulators: a U favours moments, and an order of charges or orbitals that would open a gap can be missed."]}}